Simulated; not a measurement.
{"formula": "Sr2Pd3Ga9", "space_group": "C2/c", "property": "relaxed structure and formation energy", "method": {"name": "r²SCAN", "program": "dft", "known_error": "On alloys and other crystals with few anions or none in our tests, it missed measured formation enthalpies by 0.05 eV per atom and volumes by 1.5% on average. Its competing phases and elements may have used any of our builds. Put on one zero, their energies agreed within 0.13 meV per atom in nine of ten, but about one magnetic run in fifty ended in another state."}, "notes": ["A learned potential took the relaxation's first steps, and DFT finished it. No distortion of lower symmetry was looked for, except any that an order of spins or orbitals brings, so the crystal may be unstable against one.", "The hull is built from a list of measured and predicted phases of these elements, in the same method. Most of those were relaxed by a learned potential and then loosely by DFT, which in a few left the potential's cell as it was.", "In our tests the cohesive energies of 22 transition metals missed by 0.4 eV per atom on average, and a compound carries its elements' errors in proportion.", "The states at the Fermi level are averaged over about 0.1 eV.", "A label such as Pd1 counts that element's sites, in the structure's order.", "The formation energy is relative to fcc Sr (ferromagnetic in r²SCAN, unlike the real metal; the moments lower that metal by about 8 meV per Sr atom), fcc Pd (ferromagnetic in r²SCAN, unlike the real metal; the moments lower that metal by about 10 meV per Pd atom) and α-Ga.", "Our list of phases has no other structure of this formula, so none was compared."], "structure": {"cell": {"a": 13.419, "b": 7.713, "c": 10.751, "beta": 114.66}, "sites": [["Sr", "8f", 0.1674, 0.0834, 0.2504], ["Pd", "4c", 0.25, 0.25, 0], ["Pd", "8f", 0.0836, 0.2469, 0.5], ["Ga", "4e", 0, 0.3815, 0.25], ["Ga", "8f", 0.0589, 0.0894, 0.9253], ["Ga", "8f", 0.1005, 0.3183, 0.7486], ["Ga", "8f", 0.1022, 0.4179, 0.061], ["Ga", "8f", 0.2215, 0.42, 0.4249]], "relaxed_in": "r²SCAN", "before_relaxation": {"source": "a calculated one from the Alexandria database", "space_group": "C2/c", "cell": {"a": 13.595, "b": 7.805, "c": 10.841, "beta": 114.91}, "sites": [["Sr", "8f", 0.1676, 0.0834, 0.2505], ["Pd", "4c", 0.25, 0.25, 0], ["Pd", "8f", 0.0842, 0.2466, 0.5004], ["Ga", "4e", 0, 0.3795, 0.25], ["Ga", "8f", 0.0585, 0.0873, 0.9243], ["Ga", "8f", 0.1011, 0.3175, 0.7484], ["Ga", "8f", 0.1023, 0.4164, 0.0593], ["Ga", "8f", 0.2222, 0.4188, 0.4234]]}}, "values": {"formation_energy_eV_per_atom": -0.55, "energy_above_hull_meV_per_atom": 44, "cohesive_energy_eV_per_atom": 3.51, "band_gap_eV": 0.0, "states_at_fermi_level_per_eV_per_atom": 0.19, "unenhanced_sommerfeld_coefficient_mJ_per_K2_per_mol_of_atoms": 0.45, "density_g_per_cm3": 7.37, "volume_Å3_per_atom": 18.06, "magnetic_order": "none", "dimensions_of_bonding": 3, "is_polar": false, "nearest_neighbours_Å": {"Pd–Ga": 2.64, "Sr–Ga": 3.11}, "neighbours": {"Sr": "11 Ga at 3.11 to 3.22 Å and 6 Pd (1 at 3.53, 1 at 3.54 and 4 at 3.55 Å)", "Pd1": "8 Ga (4 at 2.65, 2 at 2.66 and 2 at 2.67 Å)", "Pd2": "8 Ga at 2.64 to 2.72 Å and 4 Sr (1 at 3.53 and 3 at 3.55 Å)", "Ga1 and Ga3": "2 Pd at 2.64 to 2.66 Å, 6 Ga at 2.68 to 2.90 Å and 2 Sr at 3.20 to 3.22 Å", "Ga2 and Ga5": "3 Pd at 2.65 to 2.72 Å, 5 Ga at 2.78 to 3.02 Å and 3 Sr at 3.11 to 3.18 Å", "Ga4": "3 Pd (2 at 2.65 and 1 at 2.67 Å), 5 Ga at 2.80 to 2.90 Å and 2 Sr at 3.17 and 3.18 Å"}, "lowest_mixture_of_other_formulas": [{"formula": "SrGa4", "space_group": "I4/mmm", "share_of_atoms": 0.357, "formation_energy_eV_per_atom": -0.479, "structure_is_from": "the Materials Project"}, {"formula": "SrPdGa3", "space_group": "Cmcm", "share_of_atoms": 0.357, "formation_energy_eV_per_atom": -0.659, "structure_is_from": "the Materials Project"}, {"formula": "PdGa", "space_group": "P2_13", "share_of_atoms": 0.286, "formation_energy_eV_per_atom": -0.656, "structure_is_from": "the Materials Project"}], "energy_above_that_mixture_meV_per_atom": 44}, "notes_on_the_results": {"notes": ["No moments survive from a start with parallel spins."]}, "run_times": {"relaxation_and_ground_state": ["The learned potential PET-MAD, first guess at the structure, which DFT may not use (28 atoms): 10 s on 4 vCPUs (AMD EPYC).", "r²SCAN single point, 4 runs (28 atoms): from 13 s (72 k-points, light settings) to 50 s (200 k-points) on 16 vCPUs, summing to 96 s.", "r²SCAN relaxation (28 atoms, 100 k-points, 5 steps): 54 s on 16 vCPUs (Intel Xeon).", "r²SCAN single point with band energies (28 atoms, 100 k-points, bands at 158 k-points): 2.0 min on 16 vCPUs (Intel Xeon).", "Together these used 73 vCPU-minutes."]}}